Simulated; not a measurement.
{"formula": "ZrIrSi", "space_group": "P-62m", "property": "orbital make-up of the electronic states", "method": {"name": "r²SCAN, with Löwdin's projections of the states", "program": "our DFT code", "known_error": "In our tests on 61 crystals, our DFT code and VASP agreed within 0.05 eV on a centre and 1 point on a share nine times in ten, but another choice of orbitals often changes a share by 10 to 60% of itself, and typically moves a centre by 0.1 eV, or by 0.3 for an early metal's d and 0.7 for a metal's p."}, "notes": ["Our DFT code projects the states on free atoms' orbitals, made orthogonal by Löwdin's method, and our own script averages over energy, so counts and shares are approximate.", "A shell's centre is the mean energy of the middle 80% of its filled states, over all its element's atoms, and its marks are the means around their 10% and 90% points. Its count includes its share of the bonds, so a formally empty shell has one too.", "Energies are from the Fermi level, and states are counted down to −12 eV, or −17 for Zr 4d and Si 3p. A shell may have gaps between its marks, so its centre is a mean and needn't be a level. Weight in a distant band can pull a mark far out, and the centre too.", "Densities of states are of both spins, and are converged to about 5%, except beside narrow peaks and in dips. Those at the Fermi level are averaged over about 0.1 eV, so beside a steep edge they take in its tail.", "The rest of the states lies in shells that aren't named, such as most elements' outer s, or in no orbital, as between the atoms. Most metals' empty p shells aren't projected on, so their neighbours' counts and shares take in part of that weight.", "These states are calculated without spin–orbit coupling, which would split Ir 5d."], "caution": "The crystal's structure or ground state is in some doubt; see the notes after the results.", "structure": {"cell": {"a": 6.461, "c": 3.973}, "sites": [["Zr", "3f", 0.4256, 0, 0], ["Ir", "3g", 0.7529, 0, 0.5], ["Si", "1a", 0, 0, 0], ["Si", "2d", "1/3", "2/3", 0.5]], "relaxed_in": "r²SCAN", "starting_structure": "a calculated one from the Alexandria database"}, "values": {"filled_shells": {"Zr 4d": {"electrons_per_atom": 3.1, "centre_eV": -2.94, "lower_mark_eV": -7.0, "upper_mark_eV": -0.6}, "Ir 5d": {"electrons_per_atom": 8.0, "centre_eV": -3.6, "lower_mark_eV": -6.0, "upper_mark_eV": -1.5}, "Si 3p": {"electrons_per_atom": 3.0, "centre_eV": -4.05, "lower_mark_eV": -6.5, "upper_mark_eV": -1.3}}, "states_at_the_fermi_level_per_eV_per_atom": 0.46, "mean_states_per_eV_per_atom_in_ranges_from_the_fermi_level": {"−1.5 to 0 eV": 0.43, "−0.3 to 0 eV": 0.44, "0 to 0.3 eV": 0.39, "0 to 1.5 eV": 0.54}, "shares_at_the_fermi_level_percent": {"Zr 4d": 52, "Ir 5d": 29, "Si 3p": 11, "the rest": 8}, "states_at_the_fermi_level_per_eV_per_atom_of_its_element": {"Zr 4d": 0.72, "Ir 5d": 0.39, "Si 3p": 0.15}}, "ground_state": {"method": "r²SCAN", "program": "our DFT code", "energy_above_hull_meV_per_atom": 36, "magnetic_order": "none"}, "notes_on_the_results": {"notes": ["Within 1.5 eV of the Fermi level the density of states, per eV and atom and averaged over about 0.1 eV, is highest (0.76) at the lower end of that range. Within 1.5 eV of the Fermi level it is lowest (0.27) at −0.40 eV.", "The remaining notes are on the crystal's structure and ground state.", "The crystal lies 36 meV per atom above another structure of this formula, one from the Materials Project in space group Pnma."]}, "run_times": {"this_property": ["Our DFT code, r²SCAN single point with density of states (9 atoms, 441 k-points, 2,448-point k-mesh for the density of states): 13 s on 16 vCPUs (AMD EPYC)."]}}